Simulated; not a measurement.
{"formula": "C9H11Cl3N2O5", "space_group": "P-1", "property": "spin–orbit splittings at the band edges", "method": {"name": "r²SCAN with spin–orbit coupling", "program": "dft", "known_error": "In our tests on 11 semiconductors with no atom heavier than tellurium, r²SCAN's split-off energies were typically 5% under the measured ones (in Carrier and Wei, arXiv:cond-mat/0403409), while its gaps are usually too narrow, and its spin splittings have had only one test against measurement (Sakano et al., arXiv:1205.3005)."}, "notes": ["The bands, and so the gap, were made self-consistent with spin–orbit coupling, with no atom moved.", "The crystal has an inversion, which with time reversal keeps every level twofold, so no band's spins are split.", "Coordinates of k are in the reciprocal axes of the conventional cell.", "The remaining notes are on the crystal's structure and ground state.", "In a crystal of molecules, the gap in r²SCAN+rVV10 was typically 35 to 45% narrower than by G₀W₀ in our tests."], "structure": {"cell": {"a": 6.7, "b": 8.074, "c": 12.219, "alpha": 101.8, "beta": 94.19, "gamma": 96.4}, "sites": [["C", "2i", 0.0943, 0.1788, 0.1716], ["C", "2i", 0.2392, 0.0832, 0.5218], ["C", "2i", 0.2517, 0.2015, 0.0848], ["C", "2i", 0.2587, 0.2453, 0.5893], ["C", "2i", 0.2991, 0.9509, 0.5679], ["C", "2i", 0.337, 0.2775, 0.7019], ["C", "2i", 0.3462, 0.4508, 0.7755], ["C", "2i", 0.3818, 0.9772, 0.6784], ["C", "2i", 0.3993, 0.1407, 0.7434], ["H", "2i", 0.057, 0.6662, 0.0571], ["H", "2i", 0.1616, 0.5055, 0.0693], ["H", "2i", 0.179, 0.0582, 0.4347], ["H", "2i", 0.2136, 0.3504, 0.5547], ["H", "2i", 0.2183, 0.4542, 0.8264], ["H", "2i", 0.3363, 0.5468, 0.7251], ["H", "2i", 0.3838, 0.2219, 0.9149], ["H", "2i", 0.3798, 0.7446, 0.1251], ["H", "2i", 0.4304, 0.8729, 0.7121], ["H", "2i", 0.4813, 0.9419, 0.12], ["H", "2i", 0.5158, 0.5134, 0.1672], ["O", "2i", 0.1559, 0.6249, 0.1036], ["O", "2i", 0.2068, 0.2902, 0.0152], ["O", "2i", 0.2192, 0.7599, 0.3981], ["O", "2i", 0.3124, 0.6611, 0.5432], ["O", "2i", 0.4085, 0.1361, 0.094], ["N", "2i", 0.2756, 0.7787, 0.4982], ["N", "2i", 0.4837, 0.1708, 0.8598], ["Cl", "2i", 0.1068, 0.9857, 0.2182], ["Cl", "2i", 0.1568, 0.3564, 0.2875], ["Cl", "2i", 0.1557, 0.8234, 0.8882]], "relaxed_in": "r²SCAN+rVV10", "starting_structure": "a measured one from the Crystallography Open Database"}, "values": {"r²SCAN_gap_without_the_coupling_eV": 2.97, "r²SCAN_gap_with_the_coupling_eV": 2.97, "valence_top_at": "zone-boundary point k = (0, 0.5, 0)", "conduction_bottom_at": "near k = (0.25, 0.42, 0)", "valence_spin_splitting_meV": 0, "valence_spin_splitting_coefficient_α_eV_Å": 0, "conduction_spin_splitting_meV": 0, "conduction_spin_splitting_coefficient_α_eV_Å": 0}, "ground_state": {"method": "r²SCAN+rVV10", "program": "dft", "energy_above_hull_meV_per_atom": 343, "magnetic_order": "none"}, "notes_on_the_results": {"notes": ["Without the coupling, neither edge is a threefold level that lies clear of the other bands, so no split-off energy is given.", "The remaining notes are on the crystal's structure and ground state.", "Its volume ends 7% smaller than in the measured structure from which it began. The calculation leaves out thermal and zero-point expansion."]}, "run_times": {"this_property": ["r²SCAN single point, 2 runs (60 atoms): 7 s (18 k-points) and 15 s (72 k-points) on 16 vCPUs (AMD EPYC).", "r²SCAN single point with band energies, 3 runs (60 atoms, 18 k-points): from 18 s (bands at 39 k-points) to 31 s (bands at 15 k-points) on 16 vCPUs, summing to 70 s.", "r²SCAN+SOC single point with band energies (60 atoms, 18 k-points, with a search for the band edges over many further k-points): 29 s on 16 vCPUs (AMD EPYC).", "Together these used 32 vCPU-minutes."]}}